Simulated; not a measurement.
{"formula": "TmAg2In", "space_group": "Fm-3m", "property": "plasma frequency and Fermi velocity", "method": {"name": "r²SCAN", "program": "Our DFT code and BoltzTraP2 26.3.1", "known_error": "In our tests on 28 metals, its plasma frequencies missed the measured ones by 13% in the median and were mostly too high, most of all in the magnets Fe and FeSn, at 1.7 and 2.6 times the measured."}, "notes": ["BoltzTraP2 interpolated the bands from 220 irreducible k-points. The sums over the Fermi surface are at 300 K, without spin–orbit coupling. The plasma frequency is Drude's, unscreened. All electrons are taken to have one mean free path λ, which isn't calculated. Correlations that make electrons heavier are left out.", "The remaining notes are on the crystal's structure and ground state.", "Tm is calculated as trivalent, with its 4f electrons held in the core, so their moment and levels are left out. Its PAW file is pslibrary's, regenerated with an added f projector that was set by agreement with VASP."], "values": {"plasma_frequency_eV": 5.16, "rms_fermi_velocity_1e5_m_per_s": 7.89, "resistivity_times_mean_free_path_1e-16_ohm_m2": 15.6}, "structure": {"cell": {"a": 6.877}, "sites": [["Tm", "4a", 0, 0, 0], ["Ag", "8c", 0.25, 0.25, 0.25], ["In", "4b", 0.5, 0.5, 0.5]], "relaxed_in": "r²SCAN", "starting_structure": "a measured one from the Crystallography Open Database"}, "ground_state": {"method": "r²SCAN", "program": "our DFT code", "energy_above_hull_meV_per_atom": 0, "magnetic_order_without_4f_moments": "none"}, "notes_on_the_results": {"notes": ["On their own k-mesh, these sums have 0.33 states per eV and atom at the Fermi level."]}, "run_times": {"this_property": ["Our DFT code, r²SCAN single point with band energies, 5 runs (4 atoms, 8×8×8 k-mesh): from 5 s (bands at 45 k-points) to 13 s (bands at 320 k-points) on 4 vCPUs (AMD EPYC), summing to 44 s.", "BoltzTraP2, band interpolation and Boltzmann transport, 3 runs (4 atoms, 4 bands): from 8 s (104 irreducible k-points) to 10 s (220 irreducible k-points) on 4 vCPUs (AMD EPYC), summing to 27 s.", "Together these used 4.7 vCPU-minutes."]}}